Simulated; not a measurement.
{"formula": "C7H12NO5P", "space_group": "P-1", "property": "relaxed structure and formation energy", "method": {"name": "r²SCAN+rVV10", "program": "dft", "known_error": "On molecular and organic crystals with hydrogen in our tests, none with a Hubbard U, it put 14 formation energies 0.1 eV per atom below their measured enthalpies, and made volumes 5% too small, on average. Its competing phases and elements may have used any of our builds. Put on one zero, their energies agreed within 0.13 meV per atom in nine of ten, but about one magnetic run in fifty ended in another state."}, "notes": ["DFT took every step of the relaxation. No distortion of lower symmetry was looked for, except any that an order of spins or orbitals brings, so the crystal may be unstable against one.", "The hull is built from a list of measured and predicted phases of these elements, in the same method. Most of those were relaxed by a learned potential and then loosely by DFT, which in a few left the potential's cell as it was.", "The formation energy leaves out zero-point energy, which matters with so much hydrogen, and in our tests those of compounds rich in N–H bonds lay 0.06 to 0.19 eV per atom below their measured enthalpies.", "The cohesive energy is relative to free atoms, and not to free molecules.", "An organic compound can lie far above the hull and still keep, since its bonds change only over high barriers.", "The groups are judged by their atoms' distances, and leave out bonds to metals.", "A label such as C1 counts that element's sites, in the structure's order.", "The formation energy is relative to graphite, H₂ molecules, black P (measured enthalpies usually start from red P or else from white P, which lies higher), O₂ molecules and N₂ molecules.", "Our list of phases has no other structure of this formula, so none was compared.", "In a crystal of molecules, the gap in r²SCAN+rVV10 was typically 35 to 45% narrower than by G₀W₀ in our tests."], "caution": "Some of these results are doubtful; see the notes after them.", "structure": {"cell": {"a": 5.094, "b": 9.493, "c": 10.241, "alpha": 111.34, "beta": 103.41, "gamma": 88.11}, "sites": [["C", "2i", 0.0269, 0.2246, 0.4387], ["C", "2i", 0.0699, 0.7057, 0.3274], ["C", "2i", 0.1206, 0.8004, 0.4722], ["C", "2i", 0.1293, 0.4119, 0.7241], ["C", "2i", 0.223, 0.3426, 0.4912], ["C", "2i", 0.2738, 0.4377, 0.6356], ["C", "2i", 0.3805, 0.8451, 0.2737], ["H", "2i", 0.0134, 0.8499, 0.6734], ["H", "2i", 0.1209, 0.9005, 0.9141], ["H", "2i", 0.0211, 0.5652, 0.9029], ["H", "2i", 0.2265, 0.4346, 0.9382], ["H", "2i", 0.2732, 0.8925, 0.5157], ["H", "2i", 0.2734, 0.9494, 0.3033], ["H", "2i", 0.337, 0.3588, 0.4204], ["H", "2i", 0.3505, 0.5794, 0.9048], ["H", "2i", 0.461, 0.8335, 0.1812], ["H", "2i", 0.4261, 0.5306, 0.6812], ["H", "2i", 0.4596, 0.9331, 0.8531], ["H", "2i", 0.5452, 0.8454, 0.3638], ["P", "2i", 0.2344, 0.1834, 0.0462], ["O", "2i", -0.0567, 0.1937, 0.0768], ["O", "2i", 0.1967, 0.7164, 0.2287], ["O", "2i", 0.2383, 0.0519, 0.9075], ["O", "2i", 0.3046, 0.3394, 0.0515], ["O", "2i", 0.4214, 0.1523, 0.178], ["N", "2i", 0.1858, 0.5041, 0.8771]], "relaxed_in": "r²SCAN+rVV10", "before_relaxation": {"source": "a measured one from the Crystallography Open Database", "space_group": "P-1", "cell": {"a": 5.656, "b": 9.066, "c": 10.42, "alpha": 109.69, "beta": 103.06, "gamma": 90.69}, "sites": [["C", "2i", 0.0089, 0.2185, 0.4455], ["C", "2i", 0.0581, 0.7015, 0.3243], ["C", "2i", 0.1217, 0.7995, 0.4639], ["C", "2i", 0.1367, 0.412, 0.7198], ["C", "2i", 0.2004, 0.3323, 0.4896], ["C", "2i", 0.2651, 0.4304, 0.6284], ["C", "2i", 0.3464, 0.8348, 0.2549], ["H", "2i", 0.052, 0.842, 0.654], ["H", "2i", 0.058, 0.875, 0.905], ["H", "2i", 0.102, 0.577, 0.883], ["H", "2i", 0.212, 0.451, 0.919], ["H", "2i", 0.262, 0.877, 0.488], ["H", "2i", 0.267, 0.919, 0.274], ["H", "2i", 0.29, 0.347, 0.425], ["H", "2i", 0.356, 0.561, 0.884], ["H", "2i", 0.391, 0.822, 0.173], ["H", "2i", 0.396, 0.507, 0.663], ["H", "2i", 0.448, 0.912, 0.858], ["H", "2i", 0.461, 0.836, 0.336], ["P", "2i", 0.2663, 0.1833, 0.0477], ["O", "2i", 0.0281, 0.208, 0.1012], ["O", "2i", 0.1702, 0.7056, 0.2232], ["O", "2i", 0.2284, 0.0386, 0.9185], ["O", "2i", 0.3385, 0.334, 0.033], ["O", "2i", 0.4572, 0.1577, 0.1708], ["N", "2i", 0.2052, 0.5101, 0.8677]]}}, "values": {"formation_energy_eV_per_atom": -0.632, "energy_above_hull_meV_per_atom": 138, "cohesive_energy_eV_per_atom": 4.65, "band_gap_eV": 4.13, "gap_is_direct": false, "least_direct_gap_eV": 4.2, "density_g_per_cm3": 1.64, "volume_Å3_per_atom": 8.62, "magnetic_order": "none", "covalent_groups_of_non_metals_per_formula_unit": {"C7H10NO": 1, "H2PO4": 1}, "dimensions_of_bonding": 0, "is_polar": false, "nearest_neighbours_Å": {"H–O": 1.0, "H–N": 1.03, "C–H": 1.08, "C–O": 1.35, "C–C": 1.38, "P–O": 1.51}, "neighbours": {"C1, C3, C5 and C6": "1 H at 1.08 Å and 2 C at 1.38 to 1.39 Å (C–C–C 119 to 121°)", "C2": "1 O at 1.35 Å and 2 C at 1.39 and 1.40 Å", "C4": "2 C at 1.38 and 1.40 Å and 1 N at 1.45 Å", "C7": "3 H at 1.09 Å and 1 O at 1.43 Å", "H1, H5, H6, H7, H9, H10 and H12": "1 C at 1.08 to 1.09 Å", "H2 and H11": "1 O at 1.00 Å, facing 1 O at 1.60 to 1.61 Å (O–H···O 171 to 177°)", "H3 and H8": "1 N at 1.03 to 1.04 Å, facing 1 O at 1.83 to 1.93 Å (N–H···O 163 to 174°)", "H4": "1 N at 1.05 Å, facing 1 O at 1.69 Å (N–H···O 174°)", "P": "4 O (1 at 1.51, 1 at 1.52 and 2 at 1.58 Å)", "O1 and O5": "1 H at 1.00 Å and 1 P at 1.58 Å", "O2": "2 C at 1.35 and 1.43 Å (117° apart)", "O3 and O4": "1 P at 1.51 to 1.52 Å", "N": "3 H (1 at 1.03, 1 at 1.04 and 1 at 1.05 Å) and 1 C at 1.45 Å"}, "lowest_mixture_of_other_formulas": [{"formula": "NH4H2PO4", "space_group": "Fdd2", "share_of_atoms": 0.462, "formation_energy_eV_per_atom": -1.296, "structure_is_from": "the Materials Project"}, {"formula": "C", "share_of_atoms": 0.231}, {"formula": "CH4", "space_group": "I-43m", "share_of_atoms": 0.192, "formation_energy_eV_per_atom": -0.258, "structure_is_from": "the Materials Project"}, {"formula": "H2O", "space_group": "R-3", "share_of_atoms": 0.115, "formation_energy_eV_per_atom": -1.067, "structure_is_from": "the Materials Project"}], "energy_above_that_mixture_meV_per_atom": 138}, "measured": ["Measured at an unlisted temperature: a = 5.656 Å, b = 9.066 Å, c = 10.420 Å, α = 109.69°, β = 103.06° and γ = 90.69° (Acta Crystallographica C, 1995; COD 2003440). The relaxed volume is 8.2% smaller. In the measured cell, the relaxed fractional coordinates put the farthest atom 0.57 Å from its measured place."], "notes_on_the_results": {"notes": ["The crystal's relaxation moved far from the starting structure.", "Its volume ends 8% smaller and its cell's a ends 10% shorter than in the measured structure from which it began. The calculation leaves out thermal and zero-point expansion.", "The strongest bonds, judged by their lengths, form separate C₇H₁₀ON and H₂PO₄ groups, and the shortest contact between those is H–O at 1.60 Å. That joins two of one kind of part, and not parts of different kinds. Between atoms other than H it is O–O at 2.60 Å.", "Started from a learned potential's guess instead, DFT ends with 44 of the 52 atoms over 0.15 Å from the places that are given, by up to 0.64 Å for H, in a cell that is strained by up to 10%. That is 20 meV higher for all 52 atoms together, though on another k-mesh.", "No moments survive from a start with parallel spins.", "The band gap is indirect, from the zone-boundary point k = (0.5, 0, −0.5) to the zone-boundary point k = (0, 0.5, −0.5). The least direct gap lies at the zone-boundary point k = (0.5, 0, −0.5). Here k is in the reciprocal axes of the conventional cell."]}, "run_times": {"relaxation_and_ground_state": ["The learned potential PET-MAD, first guess at the structure, which DFT may not use (52 atoms): 23 s on 4 vCPUs (Intel Xeon).", "r²SCAN+rVV10 single point, 2 runs (52 atoms, 24 k-points, spin-polarised): 19 to 23 s each on 16 vCPUs (Intel Xeon).", "r²SCAN+rVV10 relaxation, 7 runs (52 atoms): from 18 s (24 k-points, 2 steps) to 55 s (112 k-points, 2 steps) on 16 vCPUs (Intel Xeon), summing to 4.4 min.", "r²SCAN+rVV10 single point with band energies, 2 runs (52 atoms, 24 k-points): 9 s (bands at 31 k-points) and 34 s (bands at 68 k-points) on 16 vCPUs.", "Together these used 94 vCPU-minutes."]}}